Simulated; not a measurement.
{"material": "amorphous Sn₄₃In₃₃Ga₂₄ oxide", "nominal_atomic_percent": {"Ga": 8.84, "In": 12.15, "O": 63.17, "Sn": 15.84}, "how_its_cells_were_made": "The learned potential PET-MAD-S 1.6 cooled 6 melts of about 101 atoms (starting temperature 3400 to 4000 K) at 75 to 88 K/ps, with its pressure corrected to DFT's, to 45% of their starting temperature, and then to 300 K in a few ps. VASP, in r²SCAN+rVV10 without spin, then relaxed each glass's atoms and volume at 0 K. Springs kept the hot anions from pairing. So fast a quench leaves more disorder than a real glass has, and the composition may really crystallise or unmix.", "cell": "Number 1 of 6. One cell's values scatter about the glass's.", "atoms_in_the_cell": {"Ga": 9, "In": 13, "O": 65, "Sn": 16}, "structure": {"method": "A learned potential's quench, last relaxed in r²SCAN+rVV10 by our DFT code.", "cubic_cell_side_angstrom": 10.868, "positions_angstrom": {"Ga": [[8.74, 8.39, 1.49], [0.89, 2.75, 7.28], [4.16, 0.85, 10.86], [5.27, 5.08, 10.06], [8.84, 1.2, 6.44], [10.68, 5.84, 0.66], [7.45, 6.44, 4.46], [4.16, 7.93, 7.99], [10.03, 7.86, 5.92]], "In": [[7.02, 8.8, 6.61], [6.52, 1.95, 8.34], [2.82, 0.26, 2.87], [3.7, 3.12, 5.17], [5.96, 0.78, 4.44], [5.01, 8.59, 2.63], [8.8, 6.95, 8.88], [0.92, 8.35, 2.95], [0.13, 2.68, 1.78], [2.97, 5.95, 1.55], [9.37, 2.85, 10.02], [8.35, 3.29, 3.72], [3.28, 9.1, 5.44]], "O": [[5.7, 7.17, 4.05], [9.22, 4.64, 0.17], [8.04, 0.45, 8.0], [10.4, 4.08, 3.11], [2.51, 10.85, 10.11], [6.04, 4.18, 0.72], [9.18, 8.72, 7.52], [2.3, 2.07, 6.18], [8.8, 2.37, 1.8], [1.11, 4.37, 0.72], [0.14, 7.03, 4.5], [1.82, 4.73, 8.32], [2.38, 4.85, 4.71], [6.3, 2.65, 3.61], [10.29, 3.47, 8.33], [0.04, 3.76, 5.91], [4.99, 4.68, 5.67], [7.31, 5.15, 3.06], [10.65, 1.14, 7.04], [10.79, 10.13, 9.14], [4.95, 9.18, 6.82], [5.48, 3.82, 8.61], [4.19, 4.83, 2.81], [7.44, 10.6, 5.56], [7.38, 10.78, 2.81], [7.88, 5.13, 8.27], [4.62, 9.06, 9.55], [3.52, 5.08, 10.58], [1.05, 6.58, 1.87], [6.91, 6.67, 6.29], [10.73, 6.57, 9.78], [7.12, 8.39, 8.71], [1.03, 0.85, 1.96], [8.72, 5.0, 5.07], [8.39, 8.09, 4.78], [6.72, 6.36, 10.5], [0.39, 2.12, 10.58], [9.13, 1.42, 4.58], [3.94, 10.2, 1.29], [3.14, 7.52, 3.37], [8.86, 8.36, 10.52], [2.53, 7.75, 9.05], [4.22, 7.58, 0.84], [5.01, 1.61, 6.33], [4.78, 1.03, 9.08], [9.4, 0.18, 0.19], [0.88, 8.16, 6.92], [9.85, 9.32, 2.59], [5.01, 6.38, 8.55], [1.84, 9.81, 4.11], [6.96, 10.31, 10.56], [2.45, 10.3, 7.08], [7.87, 2.79, 6.77], [6.85, 8.26, 1.59], [3.73, 2.05, 3.39], [10.16, 6.22, 7.12], [5.6, 1.38, 1.18], [2.16, 2.21, 8.65], [3.39, 7.14, 6.27], [3.39, 2.51, 0.54], [10.33, 9.75, 5.41], [7.52, 2.12, 10.17], [1.23, 9.12, 0.86], [9.21, 6.63, 1.68], [4.57, 10.16, 4.01]], "Sn": [[0.43, 10.11, 7.19], [3.46, 1.06, 7.59], [6.22, 8.38, 10.5], [8.88, 10.26, 4.1], [1.12, 6.58, 8.22], [0.6, 0.08, 0.06], [7.64, 5.39, 1.15], [6.04, 5.24, 7.31], [9.2, 4.39, 6.92], [4.94, 3.09, 2.05], [0.42, 5.1, 4.51], [7.58, 0.91, 1.01], [4.02, 6.14, 4.58], [8.68, 10.0, 9.35], [2.2, 3.61, 10.08], [2.97, 8.92, 10.71]]}}, "density": {"method": "The volume that VASP's r²SCAN+rVV10 gave after the learned potential's quench.", "known_error": "It was 4% from the measured density (root mean square) in 45 oxide glasses and dense films.", "g_per_cm3": 6.55}, "thermal_conductivity": {"method": "Calculated by the harmonic theory of Allen and Feldman, in r²SCAN+rVV10 without spin, by our plane-wave PAW DFT code. That relaxed the cell's atoms again at its volume, to 0.003 eV/Å, and found its force constants by perturbation theory, at 500 eV and Γ. They were interpolated to 4×4×4 wavevectors, with the long-ranged forces of the Born charges. A mode's diffusivity sums its couplings to the others by the heat flux, and we gave that sum's delta function a Gaussian's standard deviation of 1 meV, which is four spacings of the lower half of the modes. The modes have Bose–Einstein statistics, and the structure is frozen at every temperature. Anharmonicity, the long free paths of sound waves, any electrons' heat and a film's interfaces are left out.", "known_error": "It usually reads low, and it failed its check on films. For about 55 bulk oxide glasses at room temperature, it gave a median 0.8 of the measured value, and 0.65 to 1.1 for eight in ten. About a quarter of those were measured as diffusivities, which we multiplied by our own heat capacities. For 19 oxide and nitride films the median was 0.8 too, but that range was 0.5 to 1.6, and it predicted the changes between one laboratory's films no better than assuming none. In–Zn and In–Ga–Zn oxides read 0.45 to 0.75, and no oxide of Hf or Zr could be checked. Other temperatures are nearly unchecked, and the cold values can be much lower still, as Si₃N₄'s was at 100 K.", "cautions": ["Some of these results are doubtful; see the notes after them."], "at_300_k_w_per_m_k": 0.842, "along_x_y_and_z_at_300_k_w_per_m_k": [0.806, 0.86, 0.859], "by_temperature_w_per_m_k": {"100 K": 0.459, "150 K": 0.609, "200 K": 0.714, "250 K": 0.789, "300 K": 0.842, "400 K": 0.906, "500 K": 0.942, "600 K": 0.963}, "notes_on_the_results": {"cautions": ["In this cell, some interpolated modes away from Γ are imaginary, and are left out."]}}, "dielectric_response": {"method": "Perturbation theory in r²SCAN+rVV10 by our DFT code, on a shifted 2×2×2 mesh, with the ions' part from the harmonic modes at Γ. One soft mode can dominate that part in a cell.", "known_error": "These weren't themselves checked against measurements. In 356 oxide cells both constants were a median 2% above those of a method in VASP, whose static constant erred by about 25% against measured oxides. That one was 1.6 to 1.8 times too high for five of nine films with much La or Zr, and only 0.4 to 0.6 of the four highest measured constants, those of Nb₂O₅, SrTa₂O₆, LaLuO₃ and a bismuth borate.", "electronic_dielectric_constant": 4.27, "static_dielectric_constant": 20.4, "mean_born_charges_e": {"Ga": 3.16, "In": 3.33, "O": -2.1, "Sn": 4.05}}, "run_times": ["r²SCAN+rVV10 relaxation, perturbation theory with a field and Allen–Feldman sums in our DFT code (103 atoms): 666 s on 16 vCPUs (AMD EPYC)."]}